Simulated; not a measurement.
{"title": "Selective deposition: binding and first reactions of PhPO₃H₂ [phenylphosphonic acid] on amorphous HfO₂ with 6.7 OH per nm²", "notation": "A star marks what is bound to the surface.", "series": [{"series": "Selective deposition: PhPO₃H₂ [phenylphosphonic acid] on each surface", "what_changes": "the surface"}, {"series": "Selective deposition: each inhibitor on amorphous HfO₂ with 6.7 OH per nm²", "what_changes": "the inhibitor"}], "method": {"slab": "The slab was cut from a glass that the learned potential PET-MAD-S 1.6 quenched from the melt, and that r²SCAN+rVV10 relaxed to zero stress. Its lower part is held, and carries three split water molecules. That potential placed the water, and annealed the slab, and r²SCAN+rVV10 then chose among several forms. For this record DFT relaxed all but the 49 held atoms of the slab's 105 (Hf₂₈H₁₄O₆₃), in a periodic cell of 11.05 by 10.82 Å at 92° (1.19 nm²) that is 35 Å high.", "dft": "Plane-wave PAW DFT, with a cutoff of 540 eV (around which the plane waves fade out), the Γ point alone, Gaussian smearing of 0.01 eV and a dipole correction. Each gas is one molecule in a box, at the same cutoff. Structures were converged on r²SCAN+rVV10's own forces, to 0.03 eV/Å unless a doubt says otherwise, by our optimiser, in which a learned potential only chooses the next point. Each energy is then a single point with a search for lower electronic states, magnetic ones included. The values in HSE06-D3(BJ), optB88-vdW, rev-vdW-DF2 and ωB97M-V are such single points on r²SCAN+rVV10's structures, and not those methods' own minima or saddles.", "search_for_poses": "Poses of the whole molecule were proposed by the learned potential PET-MAD-S 1.6.0 and another learned potential, from 240 starts and by brief heating. DFT relaxed 7 of the lowest. The bound state is the lowest that stayed whole, of those and of the reactions' own starts, and a lower one may exist.", "search_for_reactions": "The sorts of reaction were chosen by rule, from the molecule's groups and the face's sites. Each was searched with the potential PET-MAD (PET-MAD-S 1.6, learned from r²SCAN without spin), with D3(BJ) added, from many docked starts at a few sites of each kind and from the lowest poses, by climbing from half-made bonds and by driving them. A second search with a learned potential proposed further paths. DFT followed the likeliest paths of the likeliest sorts, going by their tops and by how firmly their products are held. A product is its own path's, and a lower one may lie at another site. A saddle has a negative curvature in DFT, and was followed down on both sides. No barrier was searched for between the gas, the bound state and a path's own start. A lower path, or another reaction altogether, may exist.", "warnings": "The optimiser's points go through the program's interface for dynamics, which can warn of a trajectory's energy whenever the search jumps to an unrelated structure. A real change of electronic state at a given structure shows against its single point, and is then listed as a doubt.", "states": "All of these are r²SCAN+rVV10's, unless a key names another method. An atom's number is its place in the cell, and a bonded neighbour is any atom within about 1.3 times the sum of the covalent radii, which at a saddle can be a mere contact. Energies count from the surface before the step, with any arriving gas far away. An imaginary wavenumber is from DFT's curvature along a direction that the optimiser's model gave, so its size is a lower limit. A slab's gap and edges are those of the whole thin slab at its k-points, surface states and underside included, so they aren't the material's own. Where a molecule has no bound empty level, its LUMO is a state of its box. The dipole is the whole cell's, and is positive where its positive end is on top. Positions are those of the molecule and the atoms that hold it, with the vacuum along +z."}, "known_errors": ["This method's transition states missed our check against measurements: r²SCAN+rVV10 put 18 of 19, mostly of small molecules on silicon and metals, lower against the gas than experiments do, and was off by 0.38 eV on average (76% of their mean size, or 3.7 decades in a rate at 250 °C), and rev-vdW-DF2 by 0.30 eV (59%). A second check judged r²SCAN+rVV10's mean errors by pass marks that we fixed beforehand. Its measurements are mostly of small molecules, and its desorptions mostly of weakly bound ones, near 200 K. The 55 free-energy barriers to desorption from metals were 22% off, mostly too high, which passes, but is no better than guessing one value for all (rev-vdW-DF2 was 30% off, mostly too low, and misses). Without Au and Ag r²SCAN+rVV10's error is 32%, which would miss. The 31 on bare oxides and graphite were 18% off, which passes (rev-vdW-DF2 was 29% off, and misses). The 20 prefactors of desorption were 1.5 decades off, mostly too high, which only just passes, but is no better than guessing one value for all. The 16 free-energy barriers to a first reaction on metals were 26% off, mostly too low, which misses (rev-vdW-DF2 was 26% off, mostly too low, and misses). The 14 free-energy barriers to a layer's decomposition on metals were 51% off, mostly too high, which misses, and is no better than guessing one value for all (rev-vdW-DF2 was 50% off, and misses). The worst was four times too high, in a perfect layer that left its fragments no free site, and 3 more layers gave no value. The 10 chances that a precursor reacts at a collision were 4.2 decades off, too high in 8, which misses, and is no better than guessing one value for all (rev-vdW-DF2 was 4.0 decades off, too high in 8, and misses). About half of those references are our estimates from the dose that saturates a face, whereas the calculation is for its best site. The 12 chances that H₂ or CH₄ reacts at a collision with a metal were 1.6 decades off, too high in 12, which passes (rev-vdW-DF2 was 1.0 decades off, too high in 10, and passes). The 43 full layers' densities were 27% off, which misses. On metals the outcome was right for 42 of 43 molecules that react on heating, and 18 of 27 that leave whole, which misses. Another 5 of its slowest cases hadn't ended. No rate was checked for a precursor of Mo, Ru or Hf, on a native oxide, or for any precursor on a layer.", "In r²SCAN+rVV10, 39 bound states moved by 0.02 eV on average (1% of the binding), and by 0.2 eV at most. The tops of 34 fastest reactions moved by 0.11 eV (11% of the barrier): four were lower by 0.1 to 0.5 eV, and three were higher, the worst by 0.8 and 1.2 eV. Once a slower reaction's top fell by 0.5 eV, which made it the fastest. Both searches share their potentials and their rules for sites, so they can miss the same path.", "Outside the rates, energies are electronic ones, extrapolated to no smearing, with no zero-point, thermal or entropy terms and no spin–orbit coupling. They hold for this slab and coverage, and the slab's size wasn't varied for this case.", "The face is one ideal slab, without steps, defects or impurities other than any that its description names, and it carries one such molecule in each cell.", "These are calculated steps on ideal slabs, and no forecast of whether or where a film grows, even where the methods agree. A rule that we built on such steps called 22 of 50 published cases of selective deposition rightly (44%), where always saying “no selectivity” gets 25."], "doubts": ["This is one patch of 1.2 nm² of one glass, whose sites differ from each other and from other patches'."], "binding": {"value": {"quantity": "adsorption energy, which is negative where it binds. With its sign turned it's the barrier to desorption, if none lies in the way of adsorption", "eV": {"r²SCAN+rVV10": -2.12, "HSE06-D3(BJ)": -2.25, "optB88-vdW": -2.07, "rev-vdW-DF2": -1.86, "ωB97M-V": -2.06}, "agreement": "The slab's 5 methods with dispersion agree on the sign, and span 0.39 eV, or 18% of r²SCAN+rVV10's value."}, "relaxed_poses_above_the_lowest_in_r²SCAN+rVV10_eV": "0.00 (it reacted), 0.02 (it reacted), 0.20 (it reacted), 0.30 (it reacted), 0.42, 0.81, 0.82. These are the relaxations' own energies, before any search for a lower magnetic state.", "held_by": "1 bond between its O and the face's Hf and 2 hydrogen bonds between its H and the face's O", "shortest_distances_Å": {"its O to the face's Hf": 2.17, "its H to the face's O": 1.48}, "its_most_stretched_bond": "O–H, by 8%", "states": {"the surface alone": {"bonded_neighbours_Å": {"Hf71": "O100 2.00, O56 2.04, O80 2.06, O70 2.12, O67 2.20, O61 2.25", "O103": "H104 0.96, Hf55 2.03"}, "bader_charges_e": {"Hf71": 2.71, "O103": -1.26}, "gap_eV": {"r²SCAN+rVV10": 4.29, "HSE06-D3(BJ)": 5.31}, "band_edges_from_the_vacuum_eV": {"r²SCAN+rVV10": {"highest_filled": -5.69, "lowest_empty": -1.4}, "HSE06-D3(BJ)": {"highest_filled": -6.39, "lowest_empty": -1.07}}, "dipole_e_Å": 0.45}, "the free molecule": {"bonded_neighbours_Å": {"O106": "P107 1.47", "P107": "O106 1.47, O108 1.59, O109 1.61, C110 1.78", "H116": "O108 0.96"}, "bader_charges_e": {"O106": -1.53, "P107": 3.65, "H116": 0.61}, "homo_lumo_gap_eV": {"r²SCAN+rVV10": 5.07, "HSE06-D3(BJ)": 5.81}}, "the bound molecule": {"bonded_neighbours_Å": {"Hf71": "O80 2.07, O56 2.09, O70 2.13, O100 2.16, O106 2.17, O67 2.23, O61 2.25", "O103": "H104 0.96, Hf55 2.10", "O106": "P107 1.50, Hf71 2.17", "P107": "O106 1.50, O108 1.56, O109 1.56, C110 1.78", "H116": "O108 1.05"}, "bader_charges_e": {"Hf71": 2.77, "O103": -1.25, "O106": -1.53, "P107": 3.7, "H116": 0.65, "sum over the atoms from the gas": -0.05}, "gap_eV": {"r²SCAN+rVV10": 3.7, "HSE06-D3(BJ)": 4.73}, "dipole_e_Å": 0.43}}, "vibrations": {"method": "r²SCAN+rVV10, harmonic, with imaginary wavenumbers written as negative", "moving_atoms": "C6H9O5P", "zero_point_energy_less_the_reactants_eV": 0.04, "wavenumbers_per_cm": [3836, 3759, 3183, 3181, 3169, 3160, 3144, 2400, 2295, 1628, 1608, 1514, 1467, 1362, 1354, 1341, 1322, 1206, 1185, 1176, 1157, 1143, 1140, 1102, 1050, 1029, 1018, 1014, 997, 946, 938, 870, 787, 773, 737, 728, 714, 630, 561, 550, 527, 502, 443, 426, 422, 402, 386, 352, 330, 312, 285, 276, 257, 206, 186, 180, 152, 130, 71, 62, 46, 43, 27]}, "positions_Å": "Hf55 4.16 4.60 16.80; O56 6.77 6.85 13.49; O61 8.26 4.71 14.76; O67 7.96 8.76 14.86; O70 5.73 5.43 15.80; Hf71 7.43 6.68 15.47; O80 9.49 6.87 15.55; O100 6.28 7.94 16.79; O103 4.86 5.20 18.68; H104 4.63 6.10 18.95; O106 7.91 5.70 17.35; P107 7.97 6.08 18.80; O108 7.17 5.08 19.68; O109 7.44 7.54 19.00; C110 9.65 6.02 19.39; C111 10.44 7.17 19.38; C112 11.79 7.09 19.72; C113 12.35 5.86 20.04; C114 11.57 4.70 20.03; C115 10.22 4.78 19.70; H116 6.18 5.05 19.32; H117 6.92 7.81 18.14; H118 10.00 8.12 19.13; H119 12.39 7.99 19.74; H120 13.40 5.79 20.32; H121 12.01 3.75 20.27; H122 9.61 3.89 19.70"}, "reactions": [{"sort": "condensation of its O–H with the face's O–H group", "equation": "OH* + PhPO₃H₂ → C₆H₆O₃P* + H₂O, with further changes of bonds (path 1 of 2)", "reacting_bonds": {"where_the_path's_search_began": "at a Hf atom bonded to six O, beside an OH bonded to one Hf, with the acid's other oxygen binding", "bonds_to_form": ["H116–O103", "Hf71–O106"], "bonds_to_break": ["O108–H116"], "bonds_free_to_break_or_stay": ["Hf55–O103"]}, "outcome": "One saddle was found on the path.", "doubts": ["Some of these results are doubtful; see the notes after them."], "values": [{"quantity": "barrier, from the bound molecule to the highest saddle", "eV": {"r²SCAN+rVV10": 0.1, "HSE06-D3(BJ)": 0.1, "optB88-vdW": 0.12, "rev-vdW-DF2": 0.08, "ωB97M-V": 0.13}, "agreement": "The slab's 5 methods with dispersion span 0.05 eV, or 50% of r²SCAN+rVV10's value."}, {"quantity": "energy of the highest saddle, from the reactants apart", "eV": {"r²SCAN+rVV10": -2.02, "HSE06-D3(BJ)": -2.15, "optB88-vdW": -1.95, "rev-vdW-DF2": -1.78, "ωB97M-V": -1.93}, "agreement": "The slab's 5 methods with dispersion agree on the sign, and span 0.37 eV, or 18% of r²SCAN+rVV10's value."}, {"quantity": "energy of the path's last minimum, from the reactants apart. It lies near or above the products apart, and no barrier between the two is known", "eV": {"r²SCAN+rVV10": -2.03, "HSE06-D3(BJ)": -2.16, "optB88-vdW": -1.96, "rev-vdW-DF2": -1.78, "ωB97M-V": -1.96}, "agreement": "The slab's 5 methods with dispersion agree on the sign, and span 0.38 eV, or 19% of r²SCAN+rVV10's value."}, {"quantity": "reaction energy with the by-product in the gas, from the reactants apart", "eV": {"r²SCAN+rVV10": -2.27, "HSE06-D3(BJ)": -2.37, "optB88-vdW": -2.18, "rev-vdW-DF2": -2.03, "ωB97M-V": -2.34}, "agreement": "The slab's 5 methods with dispersion agree on the sign, and span 0.34 eV, or 15% of r²SCAN+rVV10's value."}], "notes": ["In the potential, 6 of the 11 paths that were found reached the product with no saddle."], "states": [{"state": "the path's start", "is": "a minimum", "energy_eV": -2.05, "lengths_Å": {"H116–O103": 1.46, "Hf71–O106": 2.15, "O108–H116": 1.05, "Hf55–O103": 2.12}, "bonded_neighbours_Å": {"Hf55": "O70 2.03, O81 2.11, O103 2.12, O97 2.17, O72 2.22, O51 2.22, O94 2.22", "Hf71": "O80 2.08, O56 2.09, O70 2.14, O106 2.15, O100 2.16, O67 2.23, O61 2.27", "O103": "H104 0.96, Hf55 2.12", "O106": "P107 1.51, Hf71 2.15", "O108": "H116 1.05, P107 1.55", "H116": "O108 1.05"}, "bader_charges_e": {"Hf55": 2.74, "Hf71": 2.77, "O103": -1.26, "O106": -1.54, "O108": -1.49, "H116": 0.66, "sum over the atoms from the gas": -0.07}, "gap_eV": {"r²SCAN+rVV10": 3.97, "HSE06-D3(BJ)": 5.0}, "dipole_e_Å": 0.5}, {"state": "the saddle", "is": "a saddle", "energy_eV": -2.02, "lengths_Å": {"H116–O103": 1.16, "Hf71–O106": 2.12, "O108–H116": 1.25, "Hf55–O103": 2.2}, "angles_deg": {"O108–H116–O103": 176, "Hf55–O103–H116": 118}, "imaginary_wavenumber_per_cm": 65, "bonded_neighbours_Å": {"Hf55": "O70 2.02, O81 2.08, O97 2.16, O51 2.18, O103 2.20, O72 2.21, O94 2.22", "Hf71": "O80 2.08, O56 2.11, O106 2.12, O100 2.14, O70 2.14, O67 2.23, O61 2.29", "O103": "H104 0.96, H116 1.16, Hf55 2.20", "O106": "P107 1.52, Hf71 2.12", "O108": "H116 1.25, P107 1.52", "H116": "O103 1.16, O108 1.25"}, "bader_charges_e": {"Hf55": 2.74, "Hf71": 2.77, "O103": -1.25, "O106": -1.54, "O108": -1.51, "H116": 0.65}, "gap_eV": {"r²SCAN+rVV10": 4.18, "HSE06-D3(BJ)": 5.21}, "dipole_e_Å": 0.39}, {"state": "the path's end", "is": "a minimum", "energy_eV": -2.03, "lengths_Å": {"H116–O103": 1.06, "Hf71–O106": 2.12, "O108–H116": 1.41, "Hf55–O103": 2.25}, "bonded_neighbours_Å": {"Hf55": "O70 2.02, O81 2.06, O51 2.17, O97 2.17, O72 2.20, O94 2.22, O103 2.25", "Hf71": "O80 2.08, O56 2.11, O106 2.12, O100 2.13, O70 2.14, O67 2.23, O61 2.29", "O103": "H104 0.96, H116 1.06, Hf55 2.25", "O106": "P107 1.51, Hf71 2.12", "O108": "P107 1.51", "H116": "O103 1.06"}, "bader_charges_e": {"Hf55": 2.73, "Hf71": 2.77, "O103": -1.25, "O106": -1.54, "O108": -1.53, "H116": 0.66}, "gap_eV": {"r²SCAN+rVV10": 4.22, "HSE06-D3(BJ)": 5.26}, "dipole_e_Å": 0.39}, {"state": "the surface after the step", "is": "a minimum", "lengths_Å": {"Hf71–O106": 2.07}, "bonded_neighbours_Å": {"Hf55": "O70 2.02, O81 2.09, O108 2.10, O97 2.18, O94 2.19, O72 2.19, O51 2.35", "Hf71": "O56 2.07, O106 2.07, O80 2.08, O70 2.11, O67 2.23, O61 2.23, O100 2.31", "O106": "P107 1.55, Hf71 2.07", "O108": "P107 1.55, Hf55 2.10"}, "bader_charges_e": {"Hf55": 2.74, "Hf71": 2.76, "O106": -1.51, "O108": -1.52}, "gap_eV": {"r²SCAN+rVV10": 4.3, "HSE06-D3(BJ)": 5.4}, "band_edges_from_the_vacuum_eV": {"r²SCAN+rVV10": {"highest_filled": -5.75, "lowest_empty": -1.46}, "HSE06-D3(BJ)": {"highest_filled": -6.45, "lowest_empty": -1.05}}, "dipole_e_Å": 0.39, "other_bonds_since_the_reactants": "Hf55–O108 and O100–H117 formed, and O109–H117 parted"}, {"state": "the leaving gas", "is": "a molecule of H₂O", "lengths_Å": {"H116–O103": 0.96}, "bonded_neighbours_Å": {"O103": "H104 0.96, H116 0.96", "H116": "O103 0.96"}, "bader_charges_e": {"O103": -1.14, "H116": 0.57}, "homo_lumo_gap_eV": {"r²SCAN+rVV10": 7.22, "HSE06-D3(BJ)": 7.97}}], "positions_Å": {"the saddle": "O51 3.86 2.84 15.43; Hf55 4.16 4.56 16.73; O56 6.77 6.85 13.49; O61 8.26 4.70 14.79; O67 7.97 8.77 14.86; O70 5.79 5.35 15.84; Hf71 7.41 6.70 15.49; O72 5.18 2.80 17.59; O80 9.48 6.87 15.54; O81 3.16 5.14 15.00; O94 3.18 6.52 17.06; O97 2.29 3.61 17.29; O100 6.06 7.98 16.54; O103 4.46 5.09 18.85; H104 4.03 4.45 19.42; O106 7.87 6.03 17.45; P107 7.55 6.28 18.91; O108 6.76 5.17 19.59; O109 6.77 7.64 19.02; C110 9.11 6.47 19.76; C111 9.27 6.14 21.11; C112 10.49 6.33 21.74; C113 11.57 6.85 21.03; C114 11.42 7.17 19.68; C115 10.20 6.98 19.05; H116 5.55 5.15 19.23; H117 6.44 7.89 18.09; H118 8.43 5.73 21.66; H119 10.61 6.07 22.78; H120 12.52 7.00 21.52; H121 12.25 7.59 19.12; H122 10.09 7.21 17.99", "the surface after the step": "O51 3.89 2.89 15.32; Hf55 4.19 4.71 16.77; O56 6.79 6.85 13.44; O61 8.26 4.72 14.79; O67 7.98 8.76 14.87; O70 5.85 5.28 15.77; Hf71 7.39 6.68 15.41; O72 5.04 2.87 17.61; O80 9.46 6.84 15.58; O81 3.19 5.21 15.01; O94 3.00 6.50 17.18; O97 2.36 3.64 17.26; O100 5.53 8.05 15.57; O106 7.21 6.92 17.45; P107 6.01 6.92 18.43; O108 5.24 5.57 18.36; O109 5.09 8.09 18.14; C110 6.70 7.02 20.08; C111 5.93 6.65 21.18; C112 6.44 6.78 22.47; C113 7.72 7.27 22.66; C114 8.50 7.64 21.57; C115 7.99 7.52 20.28; H117 5.21 8.16 16.51; H118 4.93 6.26 21.03; H119 5.83 6.48 23.32; H120 8.12 7.36 23.66; H121 9.50 8.02 21.72; H122 8.59 7.79 19.42"}, "notes_on_the_results": {"doubts": ["By the surface after the step, O100–H117 formed, and O109–H117 parted too. The energies include that."]}}, {"sort": "scission of its O–H bond", "equation": "PhPO₃H₂ → C₆H₆O₃P* + H*, by O–H scission", "reacting_bonds": {"where_the_path's_search_began": "with the molecule's H brought to an OH bonded to one Hf, and its O to a Hf atom bonded to six O", "bonds_to_form": ["H116–O103", "O108–Hf71"], "bonds_to_break": ["O108–H116"]}, "outcome": "No barrier was found along this path. DFT followed it downhill to the reacted state. It starts 0.21 eV below the reactants apart, with the gas's nearest atom 2.6 Å from one of the surface's.", "values": [{"quantity": "reaction energy with all the products on the surface, from the reactants apart", "eV": {"r²SCAN+rVV10": -2.56, "HSE06-D3(BJ)": -2.7, "optB88-vdW": -2.47, "rev-vdW-DF2": -2.22, "ωB97M-V": -2.53}, "agreement": "The slab's 5 methods with dispersion agree on the sign, and span 0.48 eV, or 19% of r²SCAN+rVV10's value."}], "states": [{"state": "the path's end", "is": "a minimum", "energy_eV": -2.56, "lengths_Å": {"H116–O103": 0.98, "O108–Hf71": 2.14, "O108–H116": 2.48}, "bonded_neighbours_Å": {"Hf71": "O100 2.07, O80 2.09, O56 2.11, O70 2.12, O108 2.14, O67 2.21, O61 2.44", "O103": "H116 0.98, H104 1.02, Hf55 2.22", "O108": "P107 1.52, Hf71 2.14", "H116": "O103 0.98"}, "bader_charges_e": {"Hf71": 2.76, "O103": -1.27, "O108": -1.54, "H116": 0.62, "sum over the atoms from the gas": -0.17}, "gap_eV": {"r²SCAN+rVV10": 4.23, "HSE06-D3(BJ)": 5.28}, "dipole_e_Å": 0.21}]}, {"sort": "condensation of its O–H with the face's O–H group", "equation": "OH* + PhPO₃H₂ → C₆H₆O₃P* + H₂O (path 2 of 2)", "reacting_bonds": {"where_the_path's_search_began": "at a Hf atom bonded to six O, beside an OH bonded to one Hf, with the acid's other oxygen binding", "bonds_to_form": ["H116–O100", "Hf73–O106"], "bonds_to_break": ["O108–H116"], "bonds_free_to_break_or_stay": ["Hf71–O100"]}, "outcome": "No barrier was found along this path. DFT followed it downhill to the reacted state. It starts 0.40 eV below the reactants apart, with the gas's nearest atom 2.2 Å from one of the surface's. The product has a lower form, which DFT relaxed from another start, and the way to it wasn't calculated.", "doubts": ["Some of these results are doubtful; see the notes after them."], "values": [{"quantity": "reaction energy with all the products on the surface, from the reactants apart", "eV": {"r²SCAN+rVV10": -2.25, "HSE06-D3(BJ)": -2.43, "optB88-vdW": -2.14, "rev-vdW-DF2": -1.9, "ωB97M-V": -2.24}, "agreement": "The slab's 5 methods with dispersion agree on the sign, and span 0.53 eV, or 24% of r²SCAN+rVV10's value."}, {"quantity": "reaction energy with the by-product in the gas, from the reactants apart", "eV": {"r²SCAN+rVV10": -0.09, "HSE06-D3(BJ)": -0.32, "optB88-vdW": -0.11, "rev-vdW-DF2": 0.08, "ωB97M-V": -0.15}, "agreement": "The slab's 5 methods with dispersion disagree on the sign, and span 0.40 eV, about a value near zero."}, {"quantity": "the same, with the product in its settled form", "eV": {"r²SCAN+rVV10": -1.25, "HSE06-D3(BJ)": -1.43, "optB88-vdW": -1.2, "rev-vdW-DF2": -1.02, "ωB97M-V": -1.29}, "agreement": "The slab's 5 methods with dispersion agree on the sign, and span 0.41 eV, or 33% of r²SCAN+rVV10's value."}, {"quantity": "desorption energy of the by-product, which includes the surface's relaxation afterwards, with no barrier searched for", "eV": {"r²SCAN+rVV10": 2.16, "HSE06-D3(BJ)": 2.11, "optB88-vdW": 2.03, "rev-vdW-DF2": 1.98, "ωB97M-V": 2.1}, "agreement": "The slab's 5 methods with dispersion agree on the sign, and span 0.18 eV, or 8% of r²SCAN+rVV10's value."}], "states": [{"state": "the path's end", "is": "a minimum", "energy_eV": -2.25, "lengths_Å": {"H116–O100": 1.01, "Hf73–O106": 2.22, "O108–H116": 1.54, "Hf71–O100": 2.14}, "bonded_neighbours_Å": {"Hf71": "O56 2.00, O80 2.04, O70 2.09, O100 2.14, O67 2.14, O61 2.15", "Hf73": "O59 2.05, O76 2.07, O63 2.07, O77 2.14, O106 2.22, O66 2.24, O67 2.36", "O100": "H101 1.01, H116 1.01, Hf71 2.14", "O106": "P107 1.52, Hf73 2.22", "O108": "P107 1.49", "H116": "O100 1.01"}, "bader_charges_e": {"Hf71": 2.71, "Hf73": 2.75, "O100": -1.33, "O106": -1.55, "O108": -1.55, "H116": 0.68}, "gap_eV": {"r²SCAN+rVV10": 4.0, "HSE06-D3(BJ)": 5.03}, "dipole_e_Å": 0.64}, {"state": "the surface after the step", "is": "a minimum", "lengths_Å": {"Hf73–O106": 2.29}, "bonded_neighbours_Å": {"Hf71": "O56 1.94, O80 2.04, O70 2.06, O67 2.07, O61 2.08, H102 2.34", "Hf73": "8 O at 2.07 to 2.47", "O106": "P107 1.52, Hf73 2.29", "O108": "P107 1.50, Hf73 2.47"}, "bader_charges_e": {"Hf71": 2.66, "Hf73": 2.75, "O106": -1.54, "O108": -1.54}, "gap_eV": {"r²SCAN+rVV10": 3.8, "HSE06-D3(BJ)": 4.8}, "band_edges_from_the_vacuum_eV": {"r²SCAN+rVV10": {"highest_filled": -5.47, "lowest_empty": -1.67}, "HSE06-D3(BJ)": {"highest_filled": -6.15, "lowest_empty": -1.36}}, "dipole_e_Å": 0.67, "other_bonds_since_the_reactants": "Hf24–O51 and Hf73–O108 formed, and O51–Hf55 parted"}, {"state": "the settled product", "bonded_neighbours_Å": {"Hf71": "O56 2.01, O80 2.05, O108 2.06, O70 2.09, O61 2.12, O67 2.15", "Hf73": "O59 1.99, O63 2.09, O76 2.09, O77 2.15, O67 2.30, O106 2.35, O66 2.37", "O106": "P107 1.50, Hf73 2.35", "O108": "P107 1.52, Hf71 2.06"}, "bader_charges_e": {"Hf71": 2.72, "Hf73": 2.72, "O106": -1.54, "O108": -1.53}, "gap_eV": {"r²SCAN+rVV10": 3.84, "HSE06-D3(BJ)": 4.85}, "dipole_e_Å": 0.71}], "notes_on_the_results": {"doubts": ["By the surface after the step, Hf24–O51 formed, and O51–Hf55 parted too. The energies include that."]}}], "rates": {"about": "Rates are by transition-state theory, from each named method's energies on r²SCAN+rVV10's structures, with a value for each temperature. The spread is the range of the methods' logarithms. rev-vdW-DF2 and optB88-vdW are close kin, so their agreement shows little. Gases are ideal, with their translation, rigid rotation, symmetry number and spin. Calculated vibrations are r²SCAN+rVV10's harmonic ones, of the whole molecule and of the surface's light atoms that it engages. A small imaginary one counts as real, and any under 50 cm⁻¹ is raised to that. Estimated vibrations come from a rule of ours, which turns a gas's rigid motions into soft vibrations and is fitted to calculated ones, so their prefactors are only typical ones. On 919 calculated states, most of them outside that fit, it misses the free energy's thermal part by 12% on average (about 13-fold in a rate at 280 °C), and by far more with bulky ligands, so it's shifted to match a like calculated state where there is one. Every site is taken to cover 0.2 nm², to match the calculated one, to ignore its neighbours and to trap each molecule that strikes it while it's empty. Desorption follows from that by detailed balance. “At once” marks a constant over kT/h, about 10¹³ s⁻¹, where this theory fails and no spread is given. A reaction's rate is how fast an unreacted site is converted for good, if that were its only reaction. A product can fall back until its by-product leaves, or until a further step uses it up, which is assumed to take a second. Only the time that a site spends unreacted is counted, so a rate can exceed that step's. A reaction with no barrier, whose product lies below the bound molecule, is taken straight from the gas, with no wait as that molecule, so its rate is an upper limit. The rate includes the wait for a molecule, so it can't exceed the collisions, and methods that all reach that limit may still differ on the barrier. Tunnelling, other conformers and a weakly bound molecule's free gliding are left out, so the spread isn't the whole error. These are single steps on an ideal face, and not rates of growth.", "celsius": [150, 250, 350, 450], "gas_pressure_Pa": 10, "log10_collisions_with_a_site_per_second": [4.3, 4.3, 4.2, 4.2], "the_whole_molecule": {"vibrations": "calculated", "entropy_of_adsorption_J_per_mol_K_at_250_C_and_1_bar": -231, "desorption": {"log10_prefactor_per_second_at_250_C": 20.1, "arrhenius_activation_energy_eV_at_250_C": {"r²SCAN+rVV10": 2.09, "rev-vdW-DF2": 1.82, "optB88-vdW": 2.04, "HSE06-D3(BJ)": 2.21, "ωB97M-V": 2.02}, "log10_rate_constant_per_second": {"r²SCAN+rVV10": [-4.7, 0.0, 3.2, 5.6], "rev-vdW-DF2": [-1.6, 2.6, 5.4, 7.4], "optB88-vdW": [-4.2, 0.5, 3.6, 5.9], "HSE06-D3(BJ)": [-6.2, -1.2, 2.2, 4.7], "ωB97M-V": [-4.0, 0.6, 3.8, 6.0], "spread": [4.6, 3.8, 3.2, 2.7]}}, "log10_share_of_sites_taken_if_it_did_not_react": {"r²SCAN+rVV10": [0.0, 0.0, 0.0, -1.4], "rev-vdW-DF2": [0.0, 0.0, -1.2, -3.2], "optB88-vdW": [0.0, 0.0, -0.1, -1.7], "HSE06-D3(BJ)": [0.0, 0.0, 0.0, -0.6], "ωB97M-V": [0.0, 0.0, -0.1, -1.8], "spread": [0.0, 0.0, 1.2, 2.6]}}, "reactions": [{"equation": "OH* + PhPO₃H₂ → C₆H₆O₃P* + H₂O, with further changes of bonds (path 1 of 2)", "vibrations": "calculated and estimated", "over_its_transition_state_from_the_bound_molecule": {"log10_prefactor_per_second_at_250_C": 12.4, "arrhenius_activation_energy_eV_at_250_C": {"r²SCAN+rVV10": 0.12, "rev-vdW-DF2": 0.1, "optB88-vdW": 0.14, "HSE06-D3(BJ)": 0.12, "ωB97M-V": 0.15}, "log10_rate_constant_per_second": {"r²SCAN+rVV10": [11.0, 11.2, 11.4, 11.6], "rev-vdW-DF2": [11.2, 11.4, 11.6, 11.7], "optB88-vdW": [10.7, 11.0, 11.3, 11.4], "HSE06-D3(BJ)": [11.0, 11.3, 11.5, 11.6], "ωB97M-V": [10.6, 11.0, 11.2, 11.4], "spread": [0.6, 0.4, 0.4, 0.3]}}, "log10_reverse_rate_constant_per_second": {"r²SCAN+rVV10": ["at once", "at once", 13.1, 13.1], "rev-vdW-DF2": ["at once", "at once", 13.1, 13.1], "optB88-vdW": ["at once", "at once", 13.1, 13.1], "HSE06-D3(BJ)": ["at once", "at once", 13.0, 13.1], "ωB97M-V": [12.8, 12.8, 12.9, 12.9], "spread": [null, null, 0.2, 0.2]}, "log10_chance_that_a_colliding_molecule_reacts_before_it_leaves": {"r²SCAN+rVV10": [0.0, 0.0, 0.0, 0.0], "rev-vdW-DF2": [0.0, 0.0, 0.0, 0.0], "optB88-vdW": [0.0, 0.0, 0.0, 0.0], "HSE06-D3(BJ)": [0.0, 0.0, 0.0, 0.0], "ωB97M-V": [0.0, 0.0, 0.0, 0.0], "spread": [0.0, 0.0, 0.0, 0.0]}, "log10_rate_per_site_per_second_if_it_were_the_only_reaction": {"r²SCAN+rVV10": [4.3, 4.3, 4.2, 4.2], "rev-vdW-DF2": [4.3, 4.3, 4.2, 4.2], "optB88-vdW": [4.3, 4.3, 4.2, 4.2], "HSE06-D3(BJ)": [4.3, 4.3, 4.2, 4.2], "ωB97M-V": [4.3, 4.3, 4.2, 4.2], "spread": [0.0, 0.0, 0.0, 0.0]}}, {"equation": "PhPO₃H₂ → C₆H₆O₃P* + H*, by O–H scission", "note": "No barrier was found on the path to its product. By r²SCAN+rVV10 at 350 °C its product mostly falls back, so its rate rests on the assumed further step, and would be higher if that is quicker.", "vibrations": "calculated", "log10_rate_of_first_reaching_its_product_per_site_per_second": {"r²SCAN+rVV10": [4.3, 4.3, 4.2, 4.2], "rev-vdW-DF2": [4.3, 4.3, 4.2, 4.2], "optB88-vdW": [4.3, 4.3, 4.2, 4.2], "HSE06-D3(BJ)": [4.3, 4.3, 4.2, 4.2], "ωB97M-V": [4.3, 4.3, 4.2, 4.2], "spread": [0.0, 0.0, 0.0, 0.0]}, "log10_rate_per_site_per_second_if_it_were_the_only_reaction": {"r²SCAN+rVV10": [4.3, 4.3, 3.5, 0.8], "rev-vdW-DF2": [4.3, 4.0, 0.9, -1.6], "optB88-vdW": [4.3, 4.3, 2.8, 0.2], "HSE06-D3(BJ)": [4.3, 4.3, 4.1, 1.8], "ωB97M-V": [4.3, 4.3, 3.3, 0.6], "spread": [0.0, 0.3, 3.2, 3.4]}}, {"equation": "OH* + PhPO₃H₂ → C₆H₆O₃P* + H₂O (path 2 of 2)", "note": "No barrier was found on the path to its product.", "vibrations": "calculated and estimated", "log10_rate_per_site_per_second_if_it_were_the_only_reaction": {"r²SCAN+rVV10": [4.3, 4.1, 2.2], "rev-vdW-DF2": [4.3, 1.3, 0.8, 0.8], "optB88-vdW": [4.3, 3.4, 2.3, 2.2], "HSE06-D3(BJ)": [4.3, 4.3, 3.8, 3.5], "ωB97M-V": [4.3, 4.1, 2.6, 2.4]}}]}, "run_times": ["placing of the adsorbate's starts, by geometry alone: 6 s on 4 vCPUs (AMD EPYC).", "relaxations with a learned potential, and not DFT, 2 runs (122 atoms): 1 to 87 s each on one shared H100.", "anneals by molecular dynamics, and relaxations with a learned potential, and not DFT, 5 runs (119 to 122 atoms): 24 to 71 s each on one shared H100.", "search for poses with the learned potential PET-MAD-S 1.6.0 and D3 (122 atoms): 1,661 s on 16 vCPUs (AMD EPYC).", "r²SCAN+rVV10 relaxation, with the learned potential PET-MAD choosing the steps, 20 runs (105 to 122 atoms): 46 to 592 s each on 16 vCPUs (AMD EPYC, Intel Xeon).", "r²SCAN+rVV10 single point, with a search for lower electronic states, 24 runs (105 to 122 atoms): 91 to 761 s each on 16 vCPUs (AMD EPYC, Intel Xeon).", "r²SCAN+rVV10 relaxation of a molecule in the DFT code, with the learned potential PET-MAD choosing the steps, 3 runs (3 to 17 atoms): 29 to 49 s each on 8 vCPUs (AMD EPYC, Intel Xeon).", "r²SCAN+rVV10 single point of a molecule in the DFT code, with a search for lower electronic states, 3 runs (3 to 17 atoms): 37 to 56 s each on 8 vCPUs (AMD EPYC, Intel Xeon).", "search for the step's paths with the learned potential PET-MAD and D3(BJ), 2 runs (122 atoms): 4,662 to 4,667 s each on 16 vCPUs (AMD EPYC, Intel Xeon).", "first guesses at the step's saddles with the learned potential PET-MAD and D3(BJ), 2 runs (122 atoms): 276 to 394 s each on 16 vCPUs (AMD EPYC, Intel Xeon).", "searches for saddles and their ends with a learned potential, and not DFT, 6 runs (122 atoms): 44 to 301 s each on one shared H100.", "turning groups about their bonds, with no energies, 2 runs: 3 s each on 4 vCPUs (AMD EPYC).", "checks of the proposed structures with the learned potential PET-MAD and D3(BJ), 2 runs (122 atoms): 412 to 581 s each on 8 vCPUs (AMD EPYC).", "r²SCAN+rVV10 search for saddles and their ends in the DFT code, with the learned potential PET-MAD choosing the steps, 4 runs (122 atoms): 205 to 886 s each on 32 vCPUs (AMD EPYC, Intel Xeon).", "rev-vdW-DF2 single point of a molecule in the DFT code, with a search for lower electronic states, 3 runs (3 to 17 atoms): 10 to 54 s each on 8 vCPUs (AMD EPYC, Intel Xeon).", "optB88-vdW single point of a molecule in the DFT code, with a search for lower electronic states, 3 runs (3 to 17 atoms): 10 to 43 s each on 8 vCPUs (AMD EPYC, Intel Xeon).", "HSE06-D3(BJ) single point of a molecule in the DFT code, with a search for lower electronic states (17 atoms): 81 s on 16 vCPUs (Intel Xeon).", "ωB97M-V single point of a molecule in the DFT code, with a search for lower electronic states (17 atoms): 74 s on 16 vCPUs (AMD EPYC).", "rev-vdW-DF2 single point, with a search for lower electronic states, 6 runs (105 to 122 atoms): 53 to 149 s each on 16 vCPUs (AMD EPYC, Intel Xeon).", "optB88-vdW single point, with a search for lower electronic states, 6 runs (105 to 122 atoms): 46 to 216 s each on 16 vCPUs (AMD EPYC, Intel Xeon).", "HSE06-D3(BJ) single point, with a search for lower electronic states (105 atoms): 24 s on one H200.", "ωB97M-V single point, with a search for lower electronic states (105 atoms): 50 s on one H200.", "HSE06-D3(BJ) single point, with a search for lower electronic states, 5 runs (119 to 122 atoms): 444 to 697 s each on 16 vCPUs (AMD EPYC, Intel Xeon).", "ωB97M-V single point, with a search for lower electronic states, 5 runs (119 to 122 atoms): 1,333 to 6,856 s each on 16 vCPUs (AMD EPYC, Intel Xeon).", "HSE06-D3(BJ) single point of a molecule in the DFT code, with a search for lower electronic states, 2 runs (3 atoms): 10 to 40 s each on 8 vCPUs (AMD EPYC, Intel Xeon).", "ωB97M-V single point of a molecule in the DFT code, with a search for lower electronic states, 2 runs (3 atoms): 29 to 131 s each on 8 vCPUs (AMD EPYC, Intel Xeon).", "rev-vdW-DF2 single points on 2 structures in the DFT code, with a search for lower electronic states (122 atoms): 546 s on 16 vCPUs (Intel Xeon).", "optB88-vdW single points on 2 structures in the DFT code, with a search for lower electronic states (122 atoms): 125 s on 16 vCPUs (AMD EPYC).", "HSE06-D3(BJ) single points on 2 structures in the DFT code, with a search for lower electronic states (122 atoms): 3,181 s on 16 vCPUs (Intel Xeon).", "ωB97M-V single points on 2 structures in the DFT code, with a search for lower electronic states (122 atoms): 3,383 s on 16 vCPUs (AMD EPYC).", "rev-vdW-DF2 single points on 4 structures in the DFT code, with a search for lower electronic states (122 atoms): 273 s on 16 vCPUs (AMD EPYC).", "optB88-vdW single points on 4 structures in the DFT code, with a search for lower electronic states (122 atoms): 287 s on 16 vCPUs (AMD EPYC).", "HSE06-D3(BJ) single points on 4 structures in the DFT code, with a search for lower electronic states (122 atoms): 2,661 s on 16 vCPUs (AMD EPYC).", "ωB97M-V single points on 4 structures in the DFT code, with a search for lower electronic states (122 atoms): 7,656 s on 16 vCPUs (AMD EPYC).", "r²SCAN+rVV10 force constants by finite differences in the DFT code, 6 runs (105 to 122 atoms): 376 to 2,344 s each on 16 vCPUs (AMD EPYC, Intel Xeon).", "r²SCAN+rVV10 force constants by finite differences in the DFT code (17 atoms): 1,446 s on 8 vCPUs (Intel Xeon)."]}